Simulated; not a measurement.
{"formula": "RhIr3", "space_group": "I4/mmm", "property": "orbital make-up of the electronic states", "method": {"name": "r²SCAN, with Löwdin's projections of the states", "program": "our DFT code", "known_error": "In our tests on 61 crystals, our DFT code and VASP agreed within 0.05 eV on a centre and 1 point on a share nine times in ten, but another choice of orbitals often changes a share by 10 to 60% of itself, and typically moves a centre by 0.1 eV, or by 0.3 for an early metal's d and 0.7 for a metal's p."}, "notes": ["Our DFT code projects the states on free atoms' orbitals, made orthogonal by Löwdin's method, and our own script averages over energy, so counts and shares are approximate.", "A shell's centre is the mean energy of the middle 80% of its filled states, over all its element's atoms, and its marks are the means around their 10% and 90% points. Its count includes its share of the bonds, so a formally empty shell has one too.", "Energies are from the Fermi level, and states are counted down to −12 eV. A shell may have gaps between its marks, so its centre is a mean and needn't be a level. Weight in a distant band can pull a mark far out, and the centre too.", "Densities of states are of both spins, and are converged to about 5%, except beside narrow peaks and in dips. Those at the Fermi level are averaged over about 0.1 eV, so beside a steep edge they take in its tail.", "The rest of the states lies in shells that aren't named, such as most elements' outer s, or in no orbital, as between the atoms. Most metals' empty p shells aren't projected on, so their neighbours' counts and shares take in part of that weight.", "These states are calculated without spin–orbit coupling, which would split Ir 5d."], "structure": {"cell": {"a": 3.83, "c": 7.669}, "sites": [["Rh", "2a", 0, 0, 0], ["Ir", "2b", 0, 0, 0.5], ["Ir", "4d", 0, 0.5, 0.25]], "relaxed_in": "r²SCAN", "starting_structure": "a calculated one from the Materials Project"}, "values": {"filled_shells": {"Rh 4d": {"electrons_per_atom": 8.1, "centre_eV": -3.49, "lower_mark_eV": -6.5, "upper_mark_eV": -0.9}, "Ir 5d": {"electrons_per_atom": 7.8, "centre_eV": -3.87, "lower_mark_eV": -6.7, "upper_mark_eV": -0.9}}, "states_at_the_fermi_level_per_eV_per_atom": 0.92, "mean_states_per_eV_per_atom_in_ranges_from_the_fermi_level": {"−1.5 to 0 eV": 0.96, "−0.3 to 0 eV": 0.94, "0 to 0.3 eV": 1.01, "0 to 1.5 eV": 1.08}, "shares_at_the_fermi_level_percent": {"Ir 5d": 68, "Rh 4d": 27, "the rest": 5}, "states_at_the_fermi_level_per_eV_per_atom_of_its_element": {"Rh 4d": 1.01, "Ir 5d": 0.83}}, "ground_state": {"method": "r²SCAN", "program": "our DFT code", "energy_above_hull_meV_per_atom": 2, "magnetic_order": "none"}, "notes_on_the_results": {"notes": ["Within 1.5 eV of the Fermi level the density of states, per eV and atom and averaged over about 0.1 eV, is highest (1.51) at +0.75 eV. Within 1.5 eV of the Fermi level it is lowest (0.41) at the upper end of that range."]}, "run_times": {"this_property": ["Our DFT code, r²SCAN single point with density of states (4 atoms, 10×10×10 k-mesh, 19×19×19 k-mesh for the density of states): 21 s on 4 vCPUs (AMD EPYC)."]}}